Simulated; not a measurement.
{"series": "on hydroxylated rutile SnO₂(110), with 4.7 terminal OH and 4.7 bridging OH per nm²: first a precursor of Sn binds at O–H and loses NMe₂ as HNMe₂; and in this step the grafted group loses NMe₂ as HNMe₂ to another O–H", "what_changes": "the rest of the precursor", "about": "These values are gathered from the members' own records, and the series may have further members that aren't given here. A pair of members is compared in the methods that have both. The methods disagree on it if two put it in opposite orders, each by more than any stated margin, and it's otherwise too close to tell if one is within that margin. Signs are counted likewise. A percentage is null where the mean size is within the margin. Agreement between methods doesn't show that they're right.", "quantities": [{"quantity": "the barrier from the lowest earlier minimum on the surface to the saddle, in eV"}, {"quantity": "the largest rise on the whole way from the reactants to the products, any desorption included, in eV", "methods_and_checks": ["Plane-wave PAW DFT on slabs in the DFT code, with no zero-point terms. A learned potential proposed the structures, r²SCAN+rVV10 converged them, and any other method is a single point on those. This sort of step missed our check against measurements. Against 4 measured apparent activation energies, of silanes with silica's OH and of water with Al–CH₃, with zero-point terms added, r²SCAN+rVV10 was off by 0.27 eV on average (31% of their mean size), and too low in 2. On the same structures the error was 0.26 eV (30%) in HSE06-D3(BJ), 0.28 eV (33%) in rev-vdW-DF2, 0.48 eV (56%) in RPBE. Of 5 differences over 0.3 eV between those cases, r²SCAN+rVV10 had the right sign in 3, and was off by 0.45 eV (55%) on average. One reference was measured in supercritical CO₂, and one is our slope through two measured rates. No barrier of a metal precursor, or on a nitride, was checked. As a rough test of energies, one molecule's ligand exchanges in r²SCAN+rVV10 released this share of a whole cycle's measured heat, which includes the film's condensation: 72% for Al₂O₃. RPBE has no dispersion term, so can put a state that dispersion binds, as it does a large adsorbed molecule, far too high. The methods' agreement is therefore also counted without it."], "members": [{"member": "Sn(NMe₂)₄", "note": "Its own record lists a doubt. It counts from a metastable form of the surface, which other members may not.", "r²SCAN+rVV10": 0.96, "HSE06-D3(BJ)": 0.82, "rev-vdW-DF2": 0.8, "RPBE": 0.3}, {"member": "Sn(iPr)(NMe₂)₃", "note": "No saddle was found, and the barrier is unknown."}, {"member": "Sn(tBu)(NMe₂)₃", "note": "No saddle was found, and the barrier is unknown."}, {"member": "SnMe(NMe₂)₃", "note": "Its own record lists a doubt.", "r²SCAN+rVV10": 0.88, "HSE06-D3(BJ)": 0.78, "rev-vdW-DF2": 0.8, "RPBE": 0.32}], "agreement": {"margin": 0.03, "all methods but RPBE": {"on_each_member's_sign": {"agree": 2, "disagree": 0}, "on_each_pair's_order": {"agree": 0, "disagree": 0, "too_close_to_tell": 1}}, "all methods": {"on_each_member's_sign": {"agree": 2, "disagree": 0}, "on_each_pair's_order": {"agree": 0, "disagree": 0, "too_close_to_tell": 1}}, "HSE06-D3(BJ) against r²SCAN+rVV10": {"on_each_member's_sign": {"agree": 2, "disagree": 0}, "on_each_pair's_order": {"agree": 1, "disagree": 0}, "mean_difference": -0.12, "mean_absolute_difference_as_percent_of_the_mean_size": 13.0, "mean_absolute_difference_in_changes_between_members_as_percent_of_their_mean_size": 50.0}, "rev-vdW-DF2 against r²SCAN+rVV10": {"on_each_member's_sign": {"agree": 2, "disagree": 0}, "on_each_pair's_order": {"agree": 0, "disagree": 0, "too_close_to_tell": 1}, "mean_difference": -0.12, "mean_absolute_difference_as_percent_of_the_mean_size": 13.0, "mean_absolute_difference_in_changes_between_members_as_percent_of_their_mean_size": 100.0}, "RPBE against r²SCAN+rVV10": {"on_each_member's_sign": {"agree": 2, "disagree": 0}, "on_each_pair's_order": {"agree": 0, "disagree": 0, "too_close_to_tell": 1}, "mean_difference": -0.61, "mean_absolute_difference_as_percent_of_the_mean_size": 66.3, "mean_absolute_difference_in_changes_between_members_as_percent_of_their_mean_size": 125.0}}}, {"quantity": "the reaction energy, in eV", "methods_and_checks": ["Plane-wave PAW DFT on slabs in the DFT code, with no zero-point terms. A learned potential proposed the structures, r²SCAN+rVV10 converged them, and any other method is a single point on those. This sort of step missed our check against measurements. Against 4 measured apparent activation energies, of silanes with silica's OH and of water with Al–CH₃, with zero-point terms added, r²SCAN+rVV10 was off by 0.27 eV on average (31% of their mean size), and too low in 2. On the same structures the error was 0.26 eV (30%) in HSE06-D3(BJ), 0.28 eV (33%) in rev-vdW-DF2, 0.48 eV (56%) in RPBE. Of 5 differences over 0.3 eV between those cases, r²SCAN+rVV10 had the right sign in 3, and was off by 0.45 eV (55%) on average. One reference was measured in supercritical CO₂, and one is our slope through two measured rates. No barrier of a metal precursor, or on a nitride, was checked. As a rough test of energies, one molecule's ligand exchanges in r²SCAN+rVV10 released this share of a whole cycle's measured heat, which includes the film's condensation: 72% for Al₂O₃. RPBE has no dispersion term, so can put a state that dispersion binds, as it does a large adsorbed molecule, far too high. The methods' agreement is therefore also counted without it."], "members": [{"member": "Sn(NMe₂)₄", "note": "Its own record lists a doubt. It counts from a metastable form of the surface, which other members may not.", "r²SCAN+rVV10": 0.34, "HSE06-D3(BJ)": 0.22, "rev-vdW-DF2": 0.34, "RPBE": -0.62}, {"member": "Sn(iPr)(NMe₂)₃", "r²SCAN+rVV10": 0.25, "HSE06-D3(BJ)": 0.26, "rev-vdW-DF2": 0.2, "RPBE": -0.57}, {"member": "Sn(tBu)(NMe₂)₃", "r²SCAN+rVV10": 0.16, "HSE06-D3(BJ)": 0.16, "rev-vdW-DF2": 0.12, "RPBE": -0.66}, {"member": "SnMe(NMe₂)₃", "note": "Its own record lists a doubt.", "r²SCAN+rVV10": 0.82, "HSE06-D3(BJ)": 0.74, "rev-vdW-DF2": 0.73, "RPBE": -0.16}], "agreement": {"margin": 0.03, "all methods but RPBE": {"on_each_member's_sign": {"agree": 4, "disagree": 0}, "on_each_pair's_order": {"agree": 5, "disagree": 1}}, "all methods": {"on_each_member's_sign": {"agree": 0, "disagree": 4}, "on_each_pair's_order": {"agree": 5, "disagree": 1}}, "HSE06-D3(BJ) against r²SCAN+rVV10": {"on_each_member's_sign": {"agree": 4, "disagree": 0}, "on_each_pair's_order": {"agree": 5, "disagree": 1}, "mean_difference": -0.0475, "mean_absolute_difference_as_percent_of_the_mean_size": 13.4, "mean_absolute_difference_in_changes_between_members_as_percent_of_their_mean_size": 22.7}, "rev-vdW-DF2 against r²SCAN+rVV10": {"on_each_member's_sign": {"agree": 4, "disagree": 0}, "on_each_pair's_order": {"agree": 6, "disagree": 0}, "mean_difference": -0.045, "mean_absolute_difference_as_percent_of_the_mean_size": 11.5, "mean_absolute_difference_in_changes_between_members_as_percent_of_their_mean_size": 13.5}, "RPBE against r²SCAN+rVV10": {"on_each_member's_sign": {"agree": 0, "disagree": 4}, "on_each_pair's_order": {"agree": 5, "disagree": 1}, "mean_difference": -0.895, "mean_absolute_difference_as_percent_of_the_mean_size": 228.0, "mean_absolute_difference_in_changes_between_members_as_percent_of_their_mean_size": 30.0}}}]}